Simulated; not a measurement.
{"formula": "NaTl2Al3F12", "space_group": "R-3m", "property": "refractive index and optical absorption", "method": {"name": "r²SCAN with spin–orbit coupling, by independent particles, with the shift that would give HSE06's gap without the coupling, and without excitons, local fields or phonons", "program": "dft", "known_error": "In our tests it missed 15 measured gaps of compounds of Tl, Pb or Bi by 0.4 eV on average, mostly too low, and eight refractive indices were 4% too high."}, "notes": ["Each transition is smeared by 0.1 eV, which limits how well an onset is placed.", "In our tests on five halides of Tl or Pb, HSE06's gap with the coupling was 0.4 to 1.0 eV narrower than the measured one.", "The remaining notes are on the crystal's structure and ground state.", "Without spin–orbit coupling, the gap in r²SCAN of a halide of Tl or Pb is typically about 10% too narrow.", "With spin–orbit coupling a gap in r²SCAN is usually too narrow, so it needn't be nearer the real one than the gap without."], "structure": {"cell": {"a": 7.006, "c": 17.501}, "sites": [["Na", "3a", 0, 0, 0], ["Tl", "6c", 0, 0, 0.3675], ["Al", "9d", 0.5, 0, 0.5], ["F", "18h", 0.124, 0.876, 0.1668], ["F", "18h", 0.1658, 0.8342, 0.9345]], "relaxed_in": "r²SCAN", "starting_structure": "a calculated one from the Alexandria database"}, "values": {"refractive_index_at_long_wavelengths": 1.55, "electronic_permittivity": 2.4, "refractive_index_at_589_nm": 1.57, "refractive_index_at_589_nm_by_polarisation": {"across c": 1.57, "along c": 1.56}, "birefringence_at_long_wavelengths": 0.005, "birefringence_at_589_nm": 0.006, "abbe_number": 44, "onset_of_direct_absorption_at_1_per_μm_eV": 6.6, "onset_above_band_gap_eV": 0.02, "onset_of_direct_absorption_at_10_per_μm_eV": 6.6, "direct_absorption_at_589_nm_per_μm": 0, "efficiency_of_an_ideal_solar_cell_0.5_μm_thick_by_direct_absorption_percent": 0.0}, "ground_state": {"method": "r²SCAN", "program": "dft", "energy_above_hull_meV_per_atom": 0, "magnetic_order": "none"}, "notes_on_the_results": {"notes": ["Every transition is moved up by 0.74 eV, which without the coupling would make the least direct gap 6.97 eV, as in HSE06. The coupling narrows r²SCAN's least direct gap by 0.37 eV, to 5.86 eV, which the shift makes 6.60 eV. It narrows r²SCAN's band gap by 0.37 eV, and the same change turns the 6.95 eV in HSE06 into 6.58 eV.", "Up to 14 eV, the mean ε₂, smoothed by 0.1 eV, has 5 peaks, of which the lowest in energy and the most prominent are 3.9 at 6.7 eV, 3.5 at 8.0 eV, 2.4 at 9.2 eV and 2.4 at 9.7 eV.", "Without the coupling, by the same functional and shift, absorption would reach 1 per μm at 6.97 eV, which is 0.02 eV above its band gap of 6.95 eV; the index at 589 nm would be 1.56; the Abbe number would be 47.9; a film's efficiency would be 0.0%."]}, "run_times": {"this_property": ["r²SCAN single point, 2 runs (18 atoms): 4 s (50 k-points) and 8 s (196 k-points) on 4 vCPUs (AMD EPYC).", "HSE06 single point with band energies (18 atoms, 3×3×3 k-mesh, bands at 5 k-points): 9 s on 16 vCPUs (AMD EPYC).", "r²SCAN+SOC single point with band energies (18 atoms, 50 k-points, with a search for the band edges over many further k-points): 11 s on 16 vCPUs (Intel Xeon).", "r²SCAN+SOC single point with independent-particle optics (18 atoms, 4×4×4 k-mesh, 16×16×16 k-mesh for the optics, 244 bands): 13 min on 16 vCPUs (Intel Xeon).", "r²SCAN single point with independent-particle optics (18 atoms, 4×4×4 k-mesh, 16×16×16 k-mesh for the optics, 122 bands): 35 s on 16 vCPUs (AMD EPYC).", "r²SCAN single point with independent-particle optics (18 atoms, 4×4×4 k-mesh, 122 bands, k·p interpolation between the k-points): 29 s on 4 vCPUs (AMD EPYC).", "Together these used 3.7 vCPU-hours."]}}